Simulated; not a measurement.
{"formula": "AgAuTe4", "space_group": "P2/c", "property": "the elastic constants, and the bulk, shear and Young's moduli", "method": {"name": "small strains, starting from the crystal as relaxed in revPBE", "program": "our DFT code", "run_in": "revPBE", "as_run": ["Our DFT code strained the relaxed crystal, in revPBE."], "by_quantity": ["bulk modulus: revPBE, Hill's mean"], "in_general": "The cell is strained slightly along each independent direction, its atoms are relaxed, and the elastic constants are read from the stresses, in the ground state's own method and magnetic order. The moduli are Hill's means for a dense polycrystal at 0 K. They say how a perfect crystal gives at first, and nothing of when it yields or breaks. Our DFT code, VASP or ABINIT gives the forces and stresses, and our own scripts fit the constants to them. Outside our DFT code they also relax the atoms, and they correct VASP's stress for its cutoff."}, "notes": ["Our DFT code strained the relaxed crystal, in revPBE."], "values": {"bulk_modulus_in_GPa": 20, "shear_modulus_in_GPa": 13, "Young's_modulus_in_GPa": 33}, "structure": {"cell": {"a": 9.156, "b": 4.751, "c": 10.333, "beta": 123.69}, "sites": [["Ag", "2e", 0, 0.0217, 0.25], ["Au", "2b", 0.5, 0.5, 0], ["Te", "4g", 0.2064, 0.4579, 0.2078], ["Te", "4g", 0.3047, 0.1179, 0.0421]], "relaxed_in": "revPBE", "starting_structure": "a measured one from the Crystallography Open Database"}, "notes_on_the_results": {"notes": ["Elastic constants in GPa (atoms relaxed under strains of about 2%, x along a and y in the plane of a and b): C₁₁ = 44.8, C₁₂ = 12.6, C₁₃ = 15.0, C₂₂ = 19.9, C₂₃ = 10.7, C₃₃ = 55.5, C₄₄ = 11.1, C₅₅ = 18.8, C₆₆ = 14.9, C₁₅ = −2.8, C₂₅ = −2.3, C₃₅ = 2.4, C₄₆ = −2.1.", "A polycrystal, by Hill's mean: bulk modulus 19.7 GPa, shear modulus 13.3 GPa, Young's modulus 32.7 GPa, Poisson's ratio 0.22."]}, "run_times": {"this_calculation": ["Our DFT code, revPBE relaxation in a fixed cell for the elastic constants, 8 runs (12 atoms, 686 k-points): from 92 s (5 steps) to 6.5 min (6 steps) on 16 vCPUs, summing to 37 min."]}}